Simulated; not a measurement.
{"formula": "HfO2", "space_group": "I4_1/amd", "property": "lattice thermal conductivity", "of": {"temperature_K": 600}, "method": {"name": "the phonons' Boltzmann equation with three-phonon, four-phonon and isotope scattering, and wave-like tunnelling between branches, on forces from r²SCAN", "program": "The DFT code, phono3py 4.13 and FourPhonon 1.3, with our own scripts for the force constants", "known_error": "In our test of r²SCAN near 300 K on 44 crystals that are bonded in three dimensions, it lay typically 13% above single crystals' measured values and 50% above polycrystals', and one in ten was off by a factor of 2."}, "notes": ["The conductivity is a mean over directions, for the perfect lattice as it is at 0 K, whether or not that survives to this temperature.", "The force constants were fitted to the forces in 108 randomly displaced supercells, with Born charges found by perturbation theory with r²SCAN.", "The strongest bonds set the cubic forces' share, which says little of a loosely held atom.", "The carriers' medians are weighted by the heat that each mode carries, and that of the free path needn't be the product of the other two. These medians follow whichever modes still carry the heat, so more scattering can raise them.", "The carriers' speed along a direction is only its part that way, and the figures that name no direction are of the mean.", "Branches are counted from the lowest at each wavevector.", "The phonons' mesh has 2,250 wavevectors, and a listed mode's share of the heat is that of all its equivalent wavevectors together. The modes nearest Γ also stand for the longer waves that the mesh misses, so their shares, and those of the lowest frequencies, depend on the mesh.", "Tunnelling between branches is in the conductivity, and is left out of the shares of the heat and of the medians.", "Wavevectors q are in the reciprocal axes of the conventional cell.", "The values leave out spin–orbit coupling.", "The remaining notes are on the crystal's structure and ground state.", "The gap in r²SCAN is typically 20 to 30% too narrow, by our tests."], "caution": "Some of these results are doubtful; see the notes after them.", "values": {"conductivity_W_per_m_K": 7.4, "conductivity_by_axis_W_per_m_K": {"a": 9.0, "b": 9.0, "c": 4.0}, "isotopically_pure_conductivity_W_per_m_K": 7.4, "conductivity_in_100_nm_grains_W_per_m_K": 5.9, "conductivity_by_axis_within_one_100_nm_grain_W_per_m_K": {"a": 7.3, "b": 7.3, "c": 3.2}, "frequency_below_which_heat_is_carried_in_100_nm_grains_cm-1": {"50%": 89, "90%": 376}, "percent_of_heat_by_the_lowest_three_branches_in_100_nm_grains": 63, "lattice_thermal_diffusivity_mm2_per_s": 2.7, "isochoric_heat_capacity_MJ_per_m3_K": 2.73, "heat_carriers": {"median_free_path_nm": 16, "median_speed_km_per_s": 2.8, "median_lifetime_ps": 4.6, "percent_of_heat_capacity_that_carries_half_the_heat": 3.5}, "heat_carriers_along_the_best_direction": {"median_speed_km_per_s": 2.2, "median_lifetime_ps": 4.6, "percent_of_heat_capacity_that_carries_half_the_heat": 2.2}, "heat_carriers_along_the_worst_direction": {"median_speed_km_per_s": 1.8, "median_lifetime_ps": 4.6, "percent_of_heat_capacity_that_carries_half_the_heat": 1.4}, "frequency_below_which_heat_is_carried_cm-1": {"50%": 75, "90%": 296}, "percent_of_heat_by_frequency_cm-1": {"0 to 50": 28, "50 to 100": 34, "100 to 150": 12, "150 to 200": 8, "200 to 250": 6, "250 to 300": 2, "300 to 350": 1, "350 to 400": 1, "400 to 450": 2, "450 to 500": 2, "over 500": 4}, "percent_of_heat_by_branch": {"1": 32, "2": 22, "3": 16, "4": 4, "5": 5, "6": 4, "7 to 18": 17}, "modes_that_carry_the_most_heat": [{"branch": 1, "at": "q = (1/15, 0, 0)", "equivalent_wavevectors": 4, "frequency_cm-1": 12, "speed_km_per_s": 2.3, "lifetime_ps": 160, "percent_of_heat": 1.9}, {"branch": 2, "at": "q = (1/15, 0, 0)", "equivalent_wavevectors": 4, "frequency_cm-1": 12, "speed_km_per_s": 2.2, "lifetime_ps": 160, "percent_of_heat": 1.7}, {"branch": 3, "at": "q = (0, 0, 1/5)", "equivalent_wavevectors": 2, "frequency_cm-1": 33, "speed_km_per_s": 5.2, "lifetime_ps": 42, "percent_of_heat": 1.5}, {"branch": 3, "at": "q = (1/15, 0, 1/5)", "equivalent_wavevectors": 8, "frequency_cm-1": 45, "speed_km_per_s": 5.5, "lifetime_ps": 10, "percent_of_heat": 1.3}, {"branch": 2, "at": "q = (1/15, 0, 1/5)", "equivalent_wavevectors": 8, "frequency_cm-1": 24, "speed_km_per_s": 2.8, "lifetime_ps": 34, "percent_of_heat": 1.2}, {"branch": 1, "at": "q = (1/15, 0, 1/5)", "equivalent_wavevectors": 8, "frequency_cm-1": 16, "speed_km_per_s": 2.1, "lifetime_ps": 58, "percent_of_heat": 1.1}, {"branch": 3, "at": "q = (1/15, 0, 0)", "equivalent_wavevectors": 4, "frequency_cm-1": 37, "speed_km_per_s": 6.5, "lifetime_ps": 11, "percent_of_heat": 1.1}, {"branch": 2, "at": "q = (2/15, 1/15, 1/5)", "equivalent_wavevectors": 16, "frequency_cm-1": 43, "speed_km_per_s": 3.9, "lifetime_ps": 11, "percent_of_heat": 1.0}], "heat_capacity_weighted_anharmonic_linewidth_percent_of_frequency": 3.5, "cubic_forces_at_classical_thermal_displacements_percent_of_harmonic": 18, "four_phonon_percent_of_heat_carrying_phonons_scattering": 14, "tunnelling_percent_of_conductivity": 6}, "structure": {"origin_choice": 2, "cell": {"a": 3.993, "c": 10.546}, "sites": [["Hf", "4a", 0, 0.75, 0.125], ["O", "8e", 0, 0.25, 0.0771]], "relaxed_in": "r²SCAN", "starting_structure": "a calculated one from the Open Quantum Materials Database"}, "ground_state": {"method": "r²SCAN", "program": "dft", "energy_above_hull_meV_per_atom": 33, "magnetic_order": "none"}, "notes_on_the_results": {"notes": ["The conductivity would be 18% higher without four-phonon scattering, and 2% lower in the relaxation-time approximation.", "Our own correction for the longest sound waves, which phono3py's mesh samples poorly, gives 6% of the conductivity.", "The grains' walls are taken to scatter every phonon. The conductivity in grains includes 0.42 W/(m K) of tunnelling, which was calculated again with the walls' scattering added to the modes' widths. The values by axis within one grain include tunnelling.", "Tunnelling isn't calculated again for the mean values without four-phonon scattering and with one isotope of each element, but is held at 0.42 W/(m K).", "By the fitted force constants, the lowest optical mode at Γ is 117 cm⁻¹, moving the atoms mostly perpendicular to c, with 89% of its kinetic energy on Hf and 11% on O; and the lowest mode of the waves that double the cell, at the zone-boundary point q = (0, 0, 1), is 36 cm⁻¹, moving the atoms mostly perpendicular to c, with 84% of its kinetic energy on Hf and 16% on O. Under 40 cm⁻¹ the fit can be off by tens of cm⁻¹, and can hide a weak instability. A mode can be low because its atoms are heavy, so these shares needn't show which atom is held most loosely.", "A separate calculation of its harmonic spectrum, by frozen waves, found no imaginary mode at its own wavevectors.", "The remaining notes are on the crystal's structure and ground state.", "The crystal lies 33 meV per atom above another structure of this formula, a measured one (COD 1528988) in space group P2_1/c."]}, "run_times": {"this_property": ["Drawing of randomly displaced supercells: 1 s on 4 vCPUs (AMD EPYC).", "r²SCAN single point, 112 runs: from 7 s (18 atoms, 12 k-points) to 34 s (30 atoms, 12 k-points) on 4 vCPUs (Intel Xeon), summing to 33 min.", "r²SCAN DFPT permittivity and Born charges with their ground state (6 atoms, 128 k-points, further k-points of its own for the field's response): 25 s on 4 vCPUs (Intel Xeon).", "phono3py and FourPhonon, phonon Boltzmann transport with three-phonon scattering and randomly sampled four-phonon processes, after a fit of force constants to given forces (6 atoms, 2,250 three-phonon q-points): 3.3 min on 16 vCPUs (AMD EPYC).", "Together these used 3.1 vCPU-hours."]}}